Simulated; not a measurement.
{"formula": "BaZnMoF7", "space_group": "P2_1/c", "property": "band gap and magnetic moments under pressure", "method": {"name": "r²SCAN+U (U = 2.7 eV on Mo), from cells of slightly less and more volume with the shape and atoms relaxed, at 0 K", "program": "dft", "known_error": "In our tests of r²SCAN on nine mostly stiff crystals without moments, the gap's dE/d ln V was on average 1.0 eV from the measured one and its dE/dP 7 meV per GPa, though a soft crystal's error per GPa can be many times that, and those tests say nothing of a magnet's slopes."}, "notes": ["The remaining notes are on the crystal's structure and ground state.", "The gap in r²SCAN+U may be too narrow, but a U on Mo or W can also open a gap in a crystal that is really a metal.", "r²SCAN+U can choose the wrong magnetic order, or give one to a crystal that really has none."], "caution": "The crystal's structure or ground state is in some doubt; see the notes after the results.", "values": {"gap_slope_with_pressure_meV_per_GPa": 51.6, "gap_slope_with_log_volume_eV": -3.03, "least_direct_gap_slope_with_log_volume_eV": -3.22, "log_moment_slope_with_log_volume": 0.02, "hydrostatic_bulk_modulus_GPa": 58.6}, "structure": {"cell": {"a": 5.665, "b": 10.07, "c": 9.752, "beta": 92.71}, "sites": [["Ba", "4e", 0.2383, 0.1768, 0.0049], ["Zn", "4e", 0.1883, 0.6062, 0.8081], ["Mo", "4e", 0.3053, 0.6099, 0.1829], ["F", "4e", 0.0084, 0.7111, 0.2455], ["F", "4e", 0.0995, 0.5409, 0.6282], ["F", "4e", 0.133, 0.0626, 0.6216], ["F", "4e", 0.2418, 0.7, 0.9915], ["F", "4e", 0.3712, 0.0484, 0.3805], ["F", "4e", 0.3971, 0.538, 0.3723], ["F", "4e", 0.477, 0.7169, 0.7461]], "relaxed_in": "r²SCAN+U (U = 2.7 eV on Mo)", "starting_structure": "a calculated one from the Materials Project"}, "ground_state": {"method": "r²SCAN+U", "program": "dft", "energy_above_hull_meV_per_atom": 0, "band_gap_eV": 4.48, "magnetic_order": "antiferromagnetic", "kind_of_order_is_decided_in_this_method": false}, "notes_on_the_results": {"notes": ["With 2% less and more volume (steps of 0.02 in ln V), and the shape and atoms relaxed, in the same magnetic order, the pressure changes by +1.25 and −1.10 GPa, which is a bulk modulus of 58.6 GPa. Each 1% of volume changes a by 0.40%, b by 0.33% and c by 0.27%, and the angles too.", "The r²SCAN+U gap changes by +61 meV when squeezed and by −60 meV when stretched, so dE/d ln V is −3.03 eV and dE/dP is 51.6 meV per GPa.", "The least direct gap changes by +65 meV when squeezed and by −64 meV when stretched, so its dE/d ln V is −3.22 eV and its dE/dP is 54.9 meV per GPa.", "The integral of the spin density's size, which is 0.31 μB per atom, changes by −0.03% when squeezed and by +0.03% when stretched, so d ln m/d ln V is 0.02.", "The remaining notes are on the crystal's structure and ground state.", "The magnetic order is undecided, since the lowest states are too close to rank with confidence.", "The gap depends on the order: in r²SCAN+U and on the same k-points, another state, with a net moment of 1.5 μB per formula unit, has a gap that is 0.10 eV narrower."]}, "run_times": {"this_property": ["r²SCAN+U relaxation in a fixed cell, 7 runs (40 atoms, 72 k-points, spin-polarised): from 79 s (2 steps) to 4.0 min (5 steps) on 16 vCPUs, summing to 17 min.", "r²SCAN+U single point with band energies, 3 runs (40 atoms, 72 k-points, bands at 72 k-points, spin-polarised): 3.5 to 5.8 min each on 16 vCPUs (Intel Xeon), summing to 14 min.", "Together these used 8.4 vCPU-hours."]}}